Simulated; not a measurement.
{"formula": "Bi3InTe6", "space_group": "Cmc2_1", "property": "refractive index and optical absorption", "method": {"name": "r²SCAN with spin–orbit coupling, by independent particles, with the shift that would give HSE06's gap without the coupling, and without excitons, local fields or phonons", "program": "dft", "known_error": "In our tests it missed 15 measured gaps of compounds of Tl, Pb or Bi by 0.4 eV on average, mostly too low, and eight refractive indices were 4% too high."}, "notes": ["Each transition is smeared by 0.1 eV, which limits how well an onset is placed.", "The remaining notes are on the crystal's structure and ground state.", "The ground state's band edges weren't searched for again with spin–orbit coupling, so its gap with that may be too wide. The ground state's two gaps alone don't show whether spin–orbit coupling has inverted the bands.", "Without spin–orbit coupling, the gap in r²SCAN+rVV10 of a compound of Pb, Bi or Po can be far wider than the real one, as it is in PbTe and Bi₂Te₃.", "With spin–orbit coupling a gap in r²SCAN+rVV10 is usually too narrow, unless the bands are inverted, so it needn't be nearer the real one than the gap without."], "caution": "Some of these results are doubtful; see the notes after them.", "structure": {"cell": {"a": 12.346, "b": 15.426, "c": 7.385}, "sites": [["Bi", "4a", 0, 0.0856, 0], ["Bi", "8b", 0.1822, 0.392, 0.1138], ["In", "4a", 0, 0.3046, 0.665], ["Te", "4a", 0, 0.2741, 0.2973], ["Te", "4a", 0, 0.4648, 0.8462], ["Te", "8b", 0.168, 0.0369, 0.3038], ["Te", "8b", 0.1715, 0.2255, 0.8574]], "relaxed_in": "r²SCAN+rVV10", "starting_structure": "a calculated one from the Alexandria database"}, "values": {"refractive_index_at_long_wavelengths": 5.36, "electronic_permittivity": 28.7, "refractive_index_at_589_nm": 3.61, "refractive_index_at_589_nm_by_polarisation": {"along a": 3.47, "along b": 3.52, "along c": 3.83}, "birefringence_at_long_wavelengths": 0.959, "birefringence_at_589_nm": 0.355, "abbe_number": null, "onset_of_direct_absorption_at_1_per_μm_eV": 0.47, "onset_above_band_gap_eV": 0.15, "onset_of_direct_absorption_at_10_per_μm_eV": 0.79, "direct_absorption_at_589_nm_per_μm": 63, "efficiency_of_an_ideal_solar_cell_0.5_μm_thick_by_direct_absorption_percent": 5.8}, "ground_state": {"method": "r²SCAN+rVV10", "program": "dft", "energy_above_hull_meV_per_atom": 111, "magnetic_order": "none"}, "notes_on_the_results": {"notes": ["Every transition is moved up by 0.17 eV, which without the coupling would make the least direct gap 0.89 eV, as in HSE06. The coupling narrows r²SCAN's least direct gap by 0.43 eV, to 0.30 eV, which the shift makes 0.47 eV. It narrows r²SCAN's band gap by 0.39 eV, and the same change turns the 0.71 eV in HSE06 into 0.32 eV.", "Some polarisation reaches 1 per μm at 0.47 eV, and at 0.62 eV all of them do, a spread of 0.16 eV. By axis, it is first reached at 0.47 eV along a, 0.62 eV along b and 0.62 eV along c.", "Up to 7 eV, the mean ε₂, smoothed by 0.1 eV, has a peak of 27 at 1.5 eV.", "Light of 589 nm lies above the direct gap, so the index there is the real part of a complex one, which we haven't tested and which can change fast with the wavelength. The mean index doesn't rise from 656 nm to 486, where it is 4.04 and 3.25, so it has no Abbe number.", "Sunlight (AM1.5G) offers 68.6 mA/cm² above the band gap of 0.32 eV, of which a film 500 nm thick on a mirror, with no reflection at its front, absorbs 66.6 by direct transitions. With only the radiative loss of a perfect absorber with that gap, a film's efficiency would be 5.8%.", "Without the coupling, by the same functional and shift, absorption would reach 1 per μm at 0.89 eV, which is 0.18 eV above its band gap of 0.71 eV; the spread between polarisations would be 0.22 eV; at 589 nm the absorption would be 66 per μm and the index 5.16; a film's efficiency would be 20.5%.", "The coupling could be strong enough here to have inverted the bands, which this crystal's symmetry wouldn't show. If it has, this isn't an ordinary insulator's spectrum."]}, "run_times": {"this_property": ["r²SCAN single point, 2 runs (20 atoms): 30 s (3×3×3 k-mesh) and 55 s (54 k-points) on 4 vCPUs (AMD EPYC).", "r²SCAN single point with band energies, 2 runs (20 atoms, 48 k-points): 24 s (bands at 22 k-points) and 50 s (bands at 56 k-points) on 16 vCPUs (AMD EPYC).", "HSE06 single point with band energies (20 atoms, 16 k-points, bands at 3 k-points): 63 s on 32 vCPUs (AMD EPYC).", "r²SCAN+SOC single point with band energies (20 atoms, 24 k-points, with a search for the band edges over many further k-points): 52 s on 16 vCPUs (AMD EPYC).", "r²SCAN+SOC ground state and band symmetries (20 atoms, 4×4×4 k-mesh): 8.8 min on 16 vCPUs (AMD EPYC).", "r²SCAN+SOC single point with independent-particle optics (20 atoms, 54 k-points, 432-point k-mesh for the optics, 548 bands): 12 min on 16 vCPUs (AMD EPYC).", "r²SCAN single point with independent-particle optics (20 atoms, 54 k-points, 432-point k-mesh for the optics, 274 bands): 4.6 min on 16 vCPUs (AMD EPYC).", "r²SCAN single point with independent-particle optics (20 atoms, 54 k-points, 274 bands, k·p interpolation between the k-points): 5.0 min on 4 vCPUs (AMD EPYC).", "Together these used 8.3 vCPU-hours."]}}